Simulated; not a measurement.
{"formula": "Sr2CaSnH2", "space_group": "Cmcm", "property": "refractive index and optical absorption", "method": {"name": "r²SCAN+rVV10 by independent particles, moved to HSE06's gap, without excitons, local fields, phonons or spin–orbit coupling", "program": "dft", "known_error": "In our tests on 54 crystals with direct gaps over 1.2 eV, it missed the refractive index measured below the gap by 3% on average, while Abbe numbers were about a quarter too high, and absorption near the edge was often only half the measured."}, "caution": "The crystal's structure or ground state is in some doubt; see the notes after the results.", "structure": {"cell": {"a": 9.427, "b": 11.817, "c": 5.4}, "sites": [["Sr", "8g", 0.2031, 0.1164, 0.25], ["Ca", "4c", 0, 0.3987, 0.25], ["Sn", "4c", 0, 0.7991, 0.25], ["H", "8e", 0.356, 0, 0]], "relaxed_in": "r²SCAN+rVV10", "starting_structure": "a calculated one from the Open Quantum Materials Database"}, "values": {"refractive_index_at_long_wavelengths": 3.34, "electronic_permittivity": 11.1, "refractive_index_at_589_nm": 2.82, "refractive_index_at_589_nm_by_polarisation": {"along a": 2.4, "along b": 3.64, "along c": 2.44}, "birefringence_at_long_wavelengths": 0.302, "birefringence_at_589_nm": 1.232, "abbe_number": null, "onset_of_direct_absorption_at_1_per_μm_eV": 0.98, "onset_above_band_gap_eV": 0.27, "onset_of_direct_absorption_at_10_per_μm_eV": 1.58, "direct_absorption_at_589_nm_per_μm": 54, "efficiency_of_an_ideal_solar_cell_0.5_μm_thick_by_direct_absorption_percent": 19.4}, "ground_state": {"method": "r²SCAN+rVV10", "program": "dft", "energy_above_hull_meV_per_atom": 18, "magnetic_order": "none"}, "notes_on_the_results": {"notes": ["Every transition is moved up by 0.17 eV, which makes the least direct gap 0.72 eV, as in HSE06. That is also its band gap, to within 0.02 eV.", "The transition across r²SCAN+rVV10's least direct gap, at Γ, is forbidden or nearly so: its Kane energy 2|p|²/m is under 0.01 eV. The first transition at that point whose mean Kane energy is 1 eV or more lies 0.24 eV higher.", "Some polarisation reaches 1 per μm at 0.95 eV, and at 1.41 eV all of them do, a spread of 0.46 eV. By axis, it is first reached at 1.41 eV along a, 1.39 eV along b and 0.95 eV along c.", "Up to 8 eV, the mean ε₂, smoothed by 0.1 eV, has peaks of 20 at 1.9 eV and 12 at 2.7 eV.", "Light of 589 nm lies above the direct gap, so the index there is the real part of a complex one, which we haven't tested and which can change fast with the wavelength. The mean index doesn't rise from 656 nm to 486, where it is 3.95 and 3.11, so it has no Abbe number.", "Sunlight (AM1.5G) offers 59.9 mA/cm² above the band gap of 0.71 eV, of which a film 500 nm thick on a mirror, with no reflection at its front, absorbs 48.7. With only the radiative loss of a perfect absorber with that gap, a film's efficiency would be 19.4%.", "The onsets share the error of HSE06's gap. In our tests on 27 semiconductors to which it gave under 1 eV, HSE06 missed the measured gap by 0.2 eV on average.", "The remaining notes are on the crystal's structure and ground state.", "At its size, the gap in r²SCAN+rVV10 is typically 20 to 40% too narrow, by our tests, and can be under half the real one."]}, "run_times": {"this_property": ["HSE06 single point with band energies (12 atoms, 54 k-points, bands at 7 k-points): 25 s on 16 vCPUs (Intel Xeon).", "r²SCAN+rVV10 single point with independent-particle optics (12 atoms, 120 k-points, 60-point k-mesh for the optics, 131 bands, k·p interpolation between the k-points): 96 s on 4 vCPUs (Intel Xeon).", "r²SCAN+rVV10 single point with independent-particle optics (12 atoms, 120 k-points, 1 k-point for the optics, 49 empty bands): 48 s on 4 vCPUs (Intel Xeon).", "Together these used 16 vCPU-minutes."]}}